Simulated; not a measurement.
{"formula": "CoMn3O8", "space_group": "R-3m", "property": "relaxed structure and formation energy", "method": {"name": "r²SCAN+U+rVV10 (U = 2.3 eV on Co and 1.7 eV on Mn)", "program": "dft", "known_error": "On oxides and halides with a U in our tests, it missed measured formation enthalpies by 0.03 eV per atom and volumes by 2% on average. Its competing phases and elements may have used any of our builds. Put on one zero, their energies agreed within 0.13 meV per atom in nine of ten, but about one magnetic run in fifty ended in another state."}, "notes": ["A learned potential took the relaxation's first steps, and DFT finished it. No distortion of lower symmetry was looked for, except any that an order of spins or orbitals brings, so the crystal may be unstable against one.", "The hull is built from a list of measured and predicted phases of these elements, in the same method. Most of those were relaxed by a learned potential and then loosely by DFT, which in a few left the potential's cell as it was.", "The energies of the metals with a U, and of O₂, F₂ and Cl₂, each have a shift that is fitted to measured formation enthalpies.", "A label such as O1 counts that element's sites, in the structure's order.", "The formation energy is relative to Co's fitted energy, Mn's fitted energy and O₂'s fitted energy.", "In our tests on oxides, the gap in r²SCAN with a U missed measured ones by 0.5 eV on average, and was about as often too wide as too narrow.", "r²SCAN+U+rVV10 can choose the wrong magnetic order, or give one to a crystal that really has none."], "caution": "Some of these results are doubtful; see the notes after them.", "structure": {"cell": {"a": 5.702, "c": 13.215}, "sites": [["Co", "3a", 0, 0, 0], ["Mn", "9e", 0.5, 0, 0], ["O", "6c", 0, 0, 0.2617], ["O", "18h", 0.1654, 0.8346, 0.0713]], "relaxed_in": "r²SCAN+U+rVV10 (U = 2.3 eV on Co and 1.7 eV on Mn)", "before_relaxation": {"source": "a calculated one from the Alexandria database", "space_group": "R-3m", "cell": {"a": 5.816, "c": 14.974}, "sites": [["Co", "3a", 0, 0, 0], ["Mn", "9e", 0.5, 0, 0], ["O", "6c", 0, 0, 0.2692], ["O", "18h", 0.1643, 0.8357, 0.0636]]}}, "values": {"formation_energy_eV_per_atom": -1.528, "energy_above_hull_meV_per_atom": 110, "band_gap_eV": 1.48, "gap_is_direct": false, "least_direct_gap_eV": 1.59, "density_g_per_cm3": 4.71, "volume_Å3_per_atom": 10.33, "magnetic_order": "ferromagnetic", "kind_of_order_is_decided_in_this_method": false, "net_moment_μB_per_formula_unit": 10.0, "dimensions_of_bonding": 2, "is_polar": false, "nearest_neighbours_Å": {"Co–O": 1.89, "Mn–O": 1.9}, "neighbours": {"Co": "6 O at 1.89 Å [CoO₆ octahedron, angles 83 to 97°]", "Mn": "6 O at 1.90 Å [MnO₆ octahedron, angles 82 to 98°]", "O1": "3 Mn at 1.90 Å", "O2": "1 Co at 1.89 Å and 2 Mn at 1.90 Å"}, "shortest_distances_of_other_pairs_Å": {"Co–Mn": 2.85, "Mn–Mn": 2.85}, "lowest_mixture_of_other_formulas": [{"formula": "MnO2", "space_group": "P4_2/mnm", "share_of_atoms": 0.75, "formation_energy_eV_per_atom": -1.849, "structure_is_from": "the Materials Project"}, {"formula": "Co3O4", "space_group": "Fd-3m", "share_of_atoms": 0.194, "formation_energy_eV_per_atom": -1.294, "structure_is_from": "the Materials Project"}, {"formula": "O2", "share_of_atoms": 0.056}], "energy_above_that_mixture_meV_per_atom": 110}, "notes_on_the_results": {"notes": ["Through its 6 O, Co shares edges with 6 Mn. Through its 6 O, Mn shares edges with 2 Co and 4 Mn.", "The strongest bonds, judged by their lengths, form layers, and the shortest contact between those is O–O at 3.00 Å.", "Another structure of this formula, one from the Materials Project in space group P6_3mc, lies 9 meV per atom below the crystal. That structure has a formation energy of −1.537 eV per atom and 9.7 Å³ per atom, and is listed with 24 atoms in its primitive cell. On its own mesh of k-points, that structure's gap is 1.0 eV in r²SCAN+U+rVV10 (a full calculation may find another magnetic order, and a gap that differs by about 1 eV).", "The magnetic order is undecided, since the lowest states are too close to rank with confidence.", "The gap depends on the order: in r²SCAN+U+rVV10 and on the same k-points, another state, with opposed spins and no net moment, has a gap that is 0.27 eV wider.", "Occupations of the d shells' natural orbitals, out of 1 for each spin, with U = 2.3 eV on Co and 1.7 eV on Mn: Co, majority 1.00, 0.99 × 2, 0.59 × 2 and minority 0.99 × 2, 0.39 × 2, 0.13; Mn, majority 0.99 × 3, 0.52, 0.51 and minority 0.33, 0.32, 0.11 × 2, 0.10.", "The electrons with a U may settle in several states, and this is the lowest that a search found in this cell.", "The band gap is indirect, from a point near k = (0.18, 0.24, 0.17) to the zone-boundary point k = (0, 0.5, 1). Both edges of the gap belong to the majority spin. The least direct gap within one spin lies at a point near k = (0, 0.46, 0.86). Here k is in the reciprocal axes of the conventional cell."]}, "run_times": {"relaxation_and_ground_state": ["The learned potential PET-OMat, first guess at the structure, which DFT may not use (12 atoms): 7 s on 4 vCPUs (Intel Xeon).", "r²SCAN+U+rVV10 single point, 25 runs: from 7 s (12 atoms, 50 k-points, spin-polarised, light settings) to 47 s (12 atoms, 6×6×6 k-mesh, spin-polarised, light settings) on 4 vCPUs (AMD EPYC), summing to 6.7 min.", "r²SCAN+U+rVV10 single point, 11 runs (spin-polarised, light settings): from 8 s (24 atoms, 108 k-points) to 19 s (48 atoms, 32 k-points) on 16 vCPUs (AMD EPYC), summing to 2.4 min.", "r²SCAN+U+rVV10 search for the lowest filling of the orbitals, 3 runs (12 atoms, spin-polarised, light settings): from 10 s to 62 s (both of those: 3×3×3 k-mesh) on 4 vCPUs (AMD EPYC), summing to 1.9 min.", "r²SCAN+U+rVV10 relaxation, 13 runs (spin-polarised): from 11 s (12 atoms, 80 k-points, 2 steps) to 90 s (12 atoms, 7×7×7 k-mesh, 9 steps) on 16 vCPUs (AMD EPYC), summing to 5.8 min.", "r²SCAN+U+rVV10 single point with band energies, 3 runs (12 atoms, 400 k-points, spin-polarised): from 12 s (bands at 73 k-points) to 18 s (bands at 49 k-points) on 16 vCPUs (AMD EPYC), summing to 46 s.", "Together these used 3.0 vCPU-hours."]}}